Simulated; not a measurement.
{"formula": "TiIrZn3", "space_group": "P2_1/m", "property": "Bader charges", "method": {"name": "r²SCAN, with Bader's analysis of the density", "program": "our DFT code", "known_error": "In our tests on over 100 crystals, our DFT code's and VASP's mean charges of an element differed by 0.01 e in the median, and by about 0.3 e at most, in perchlorates, where our DFT code's match a calculation with all the electrons."}, "notes": ["Sites are numbered by element in the order of the structure's list, and are given only where an element's atoms differ by 0.05 e or more.", "A Bader charge is not an oxidation state: in a salt it's usually smaller, and in an alloy it also counts how the atoms share the space.", "Our own script averages the atoms' charges, and gives any maximum of the density on a bond between two like atoms of a non-metal or metalloid to those atoms.", "Electrons between the atoms, as in an electride, count as an atom's unless the density has a maximum there.", "The values leave out spin–orbit coupling."], "values": {"mean_charges_e": {"Ti": 1.49, "Ir": -1.53, "Zn": 0.01}, "charges_of_unlike_sites_e": {"Zn1": -0.07, "Zn2": 0.05}, "mean_basin_volumes_Å3": {"Ti": 10.3, "Ir": 21.7, "Zn": 14.3}}, "structure": {"cell": {"a": 4.661, "b": 4.952, "c": 6.522, "beta": 96.24}, "sites": [["Ti", "2e", 0.1251, 0.25, 0.3749], ["Ir", "2e", 0.6751, 0.25, 0.5455], ["Zn", "2e", 0.9122, 0.25, 0.9244], ["Zn", "4f", 0.3751, 0.0026, 0.8079]], "relaxed_in": "r²SCAN", "starting_structure": "a calculated one from the Alexandria database"}, "ground_state": {"method": "r²SCAN", "program": "our DFT code", "energy_above_hull_meV_per_atom": 70, "magnetic_order": "none"}, "run_times": {"this_property": ["Our DFT code, r²SCAN single point with Bader charges (10 atoms, 616 k-points): 19 s on 16 vCPUs (AMD EPYC)."]}}